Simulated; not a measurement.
{"formula": "Sr4O(SeO3)Se2", "space_group": "Pm", "property": "refractive index and optical absorption", "method": {"name": "r²SCAN by independent particles, moved to HSE06's gap, without excitons, local fields, phonons or spin–orbit coupling", "program": "dft", "known_error": "In our tests on 54 crystals with direct gaps over 1.2 eV, it missed the refractive index measured below the gap by 3% on average, while Abbe numbers were about a quarter too high, and absorption near the edge was often only half the measured."}, "notes": ["Local fields, which are strong in a molecule or a molecular ion, would lower the index most along its bonds, and can halve the birefringence.", "The onsets share the error of HSE06's gap. In our tests on 150 semiconductors to which it gave 1 to 4 eV, HSE06 missed the measured gap by 0.3 eV on average, and was up to about 1 eV too narrow in ionic ones.", "The remaining notes are on the crystal's structure and ground state.", "The gap in r²SCAN is typically 20 to 30% too narrow, by our tests."], "values": {"refractive_index_at_long_wavelengths": 2.07, "electronic_permittivity": 4.28, "refractive_index_at_589_nm": 2.16, "refractive_index_at_589_nm_by_polarisation": {"at 41° from a": 2.11, "at 23° from c": 2.15, "along b": 2.21}, "birefringence_at_long_wavelengths": 0.084, "birefringence_at_589_nm": 0.104, "abbe_number": 16, "onset_of_direct_absorption_at_1_per_μm_eV": 3.72, "onset_above_band_gap_eV": 0.37, "onset_of_direct_absorption_at_10_per_μm_eV": 4.07, "direct_absorption_at_589_nm_per_μm": 0, "efficiency_of_an_ideal_solar_cell_0.5_μm_thick_by_direct_absorption_percent": 0.8}, "structure": {"cell": {"a": 4.202, "b": 9.215, "c": 6.625, "beta": 108.35}, "sites": [["Sr", "1a", 0, 0, 0], ["Sr", "1b", 0.0506, 0.5, 0.0975], ["Sr", "2c", 0.7482, 0.2758, 0.4988], ["O", "1a", 0.8819, 0, 0.5886], ["O", "1b", 0.6701, 0.5, 0.332], ["O", "2c", 0.1809, 0.1422, 0.3557], ["Se", "1a", 0.2561, 0, 0.5379], ["Se", "2c", 0.4516, 0.2586, 0.8931]], "relaxed_in": "r²SCAN", "starting_structure": "a calculated one from the Alexandria database"}, "ground_state": {"method": "r²SCAN", "program": "dft", "energy_above_hull_meV_per_atom": 116, "magnetic_order": "none"}, "notes_on_the_results": {"notes": ["Every transition is moved up by 0.48 eV, which makes the least direct gap 3.39 eV, as in HSE06. The band gap in HSE06 is 3.35 eV, and without phonons nothing is absorbed between the two.", "The transition across r²SCAN's least direct gap, at Γ, is weak: its Kane energy 2|p|²/m is 0.34 eV, as a mean over polarisations. The first transition at that point whose mean Kane energy is 1 eV or more lies 0.38 eV higher.", "Direct absorption that is under 1 per μm, but can still matter in a thick piece, begins at the least direct gap of 3.39 eV.", "Some polarisation reaches 1 per μm at 3.47 eV, and at 3.75 eV all of them do, a spread of 0.28 eV. The first polarisation lies at 5° from a and the last along c, 74° apart.", "Up to 10 eV, the mean ε₂, smoothed by 0.1 eV, has peaks of 5.5 at 4.7 eV, 5.1 at 5.9 eV and 5.0 at 7.3 eV."]}, "run_times": {"this_property": ["HSE06 single point with band energies (11 atoms, 40 k-points, bands at 5 k-points): 26 s on 16 vCPUs (AMD EPYC).", "r²SCAN single point with independent-particle optics (11 atoms, 90 k-points, 123 bands, k·p interpolation between the k-points): 82 s on 4 vCPUs (AMD EPYC).", "r²SCAN single point with independent-particle optics (11 atoms, 90 k-points, 1 k-point for the optics, 42 empty bands): 33 s on 4 vCPUs (AMD EPYC).", "Together these used 15 vCPU-minutes."]}}